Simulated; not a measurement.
{"formula": "YNi5", "space_group": "P6/mmm", "property": "Bader charges", "method": {"name": "r²SCAN, with Bader's analysis of the density", "program": "our DFT code", "known_error": "In our tests on over 100 crystals, our DFT code's and VASP's mean charges of an element differed by 0.01 e in the median, and by about 0.3 e at most, in perchlorates, where our DFT code's match a calculation with all the electrons."}, "notes": ["A Bader charge is not an oxidation state: in a salt it's usually smaller, and in an alloy it also counts how the atoms share the space.", "Our own script averages the atoms' charges, and gives any maximum of the density on a bond between two like atoms of a non-metal or metalloid to those atoms.", "Electrons between the atoms, as in an electride, count as an atom's unless the density has a maximum there.", "The remaining notes are on the crystal's structure and ground state.", "r²SCAN can give a metal moments that are too large, or that the real one lacks, and can choose the wrong order."], "structure": {"cell": {"a": 4.842, "c": 3.914}, "sites": [["Y", "1a", 0, 0, 0], ["Ni", "2c", "1/3", "2/3", 0], ["Ni", "3g", 0.5, 0, 0.5]], "relaxed_in": "r²SCAN", "starting_structure": "a measured one from the Crystallography Open Database"}, "values": {"mean_charges_e": {"Y": 1.74, "Ni": -0.35}, "mean_basin_volumes_Å3": {"Y": 14.0, "Ni": 13.1}}, "ground_state": {"method": "r²SCAN", "program": "our DFT code", "energy_above_hull_meV_per_atom": 0, "magnetic_order": "ferromagnetic"}, "run_times": {"this_property": ["Our DFT code, r²SCAN single point with Bader charges (6 atoms, 1,300 k-points, spin-polarised): 24 s on 4 vCPUs (AMD EPYC)."]}}